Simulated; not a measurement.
{"formula": "Rb3Ce(PO4)2", "space_group": "P-3m1", "property": "refractive index and optical absorption", "method": {"name": "r²SCAN+U by independent particles, moved to HSE06's gap, without excitons, local fields, phonons or spin–orbit coupling", "program": "dft", "known_error": "We have no test on magnets, and in our tests on 54 other crystals with direct gaps over 1.2 eV, it missed the refractive index measured below the gap by 3% on average."}, "notes": ["Spin–orbit coupling, which is left out, splits a partly filled f shell, and may change the gap and this spectrum markedly.", "The onsets share the error of HSE06's gap. We have no test on such magnets, and in our tests on 44 magnetic insulators of 3d metals HSE06 missed the measured gap by 0.7 eV on average.", "The remaining notes are on the crystal's structure and ground state.", "In our tests on UO₂, CeO₂ and CeF₃, the gap in r²SCAN+U was about 1 to 3 eV too narrow (against the measured gaps in Chen and Kaltsoyannis, J. Phys. Chem. C 126, 11426, 2022; Lukens et al., Chemical Science, 2023; and Itoh et al., Journal of Luminescence, 2009).", "r²SCAN+U can choose the wrong magnetic order, or give one to a crystal that really has none."], "caution": "Some of these results are doubtful; see the notes after them.", "structure": {"cell": {"a": 5.85, "c": 8.099}, "sites": [["Rb", "1a", 0, 0, 0], ["Rb", "2d", "1/3", "2/3", 0.2585], ["Ce", "1b", 0, 0, 0.5], ["P", "2d", "1/3", "2/3", 0.7394], ["O", "2d", "1/3", "2/3", 0.9258], ["O", "6i", 0.1896, 0.8104, 0.671]], "relaxed_in": "r²SCAN+U (U = 1 eV on Ce)", "starting_structure": "a calculated one from the Alexandria database"}, "values": {"refractive_index_at_long_wavelengths": 1.58, "electronic_permittivity": 2.51, "refractive_index_at_589_nm": 1.59, "refractive_index_at_589_nm_by_polarisation": {"across c": 1.6, "along c": 1.59}, "birefringence_at_long_wavelengths": 0.004, "birefringence_at_589_nm": 0.004, "abbe_number": 77, "onset_of_direct_absorption_at_1_per_μm_eV": 5.94, "onset_above_band_gap_eV": 1.37, "onset_of_direct_absorption_at_10_per_μm_eV": 7.83, "direct_absorption_at_589_nm_per_μm": 0, "efficiency_of_an_ideal_solar_cell_0.5_μm_thick_by_direct_absorption_percent": 0.0}, "ground_state": {"method": "r²SCAN+U", "program": "dft", "energy_above_hull_meV_per_atom": 0, "magnetic_order": "ferromagnetic", "kind_of_order_is_decided_in_this_method": false}, "notes_on_the_results": {"notes": ["Every transition is moved up by 2.34 eV, which makes the least direct gap 4.57 eV, as in HSE06. That is also its band gap.", "The transition across r²SCAN+U's least direct gap, at L, is forbidden or nearly so: its Kane energy 2|p|²/m is under 0.01 eV. No transition at that point up to 3.0 eV higher has a mean Kane energy of 1 eV.", "Direct absorption that is under 1 per μm, but can still matter in a thick piece, begins at the least direct gap of 4.57 eV.", "The polarisations' onsets lie close together: their spread, from where one reaches 1 per μm to where all do, is 0.05 eV.", "Up to 12 eV, the mean ε₂, smoothed by 0.1 eV, has peaks of 0.15 at 6.5 eV, 1.5 at 9.2 eV and 2.5 at 10.9 eV.", "The shift exceeds the gap that it corrects, so the strength of the absorption near the edge is uncertain. Where that absorption is strong, the index is uncertain too, even at long wavelengths. In a magnet one shift for all transitions is crude, and those within an ion's own shell, which colour many such crystals, are missing. r²SCAN+U misplaces the f levels of Ce, so the transitions from or to them are unreliable.", "The remaining notes are on the crystal's structure and ground state.", "The magnetic order is undecided, since the lowest states are too close to rank with confidence."]}, "run_times": {"this_property": ["HSE06 single point with band energies (14 atoms, 36 k-points, bands at 3 k-points, spin-polarised): 77 s on 16 vCPUs (AMD EPYC).", "r²SCAN+U single point with independent-particle optics, 2 runs (14 atoms, 288 k-points, spin-polarised): 22 s (1 k-point for the optics, 34 empty bands) and 2.9 min (61 empty bands, k·p interpolation between the k-points) on 16 vCPUs (AMD EPYC).", "Together these used 73 vCPU-minutes."]}}